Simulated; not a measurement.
{"formula": "CsOsCl6", "space_group": "R-3m", "property": "lattice thermal conductivity", "of": {"temperature_K": 300}, "method": {"name": "harmonic phonons by finite displacements in r²SCAN+rVV10", "program": "Our DFT code for the forces and phonopy 4.13 for the interpolation, with our own scripts for the force constants and sums", "known_error": "In our tests of r²SCAN, 11 of 136 crystals with a measured structure had an imaginary mode, and in 7 crystals whose lowest mode was at 20i to 73i cm⁻¹, VASP's lay within 9 cm⁻¹ of it."}, "notes": ["The values leave out spin–orbit coupling.", "The remaining notes are on the crystal's structure and ground state.", "Without a U, the gap in r²SCAN+rVV10 of a compound with moments on an open d shell can be several times too narrow.", "With spin–orbit coupling a gap in r²SCAN+rVV10 is usually too narrow, so it needn't be nearer the real one than the gap without.", "The magnetic orders were compared without spin–orbit coupling, which is strong on Os, and can change which is lowest.", "r²SCAN+rVV10 can choose the wrong magnetic order, or give one to a crystal that really has none."], "caution": "Some of these results are doubtful; see the notes after them.", "values": {"conductivity_W_per_m_K": null}, "structure": {"cell": {"a": 9.516, "c": 8.663}, "sites": [["Cs", "3a", 0, 0, 0], ["Os", "3b", 0, 0, 0.5], ["Cl", "18h", 0.1141, 0.8859, 0.6542]], "relaxed_in": "r²SCAN+rVV10", "starting_structure": "a calculated one, made by putting other elements into a structure from the Materials Project or the Crystallography Open Database and relaxing it with the learned potential PET-OMat"}, "ground_state": {"method": "r²SCAN+rVV10", "program": "our DFT code", "energy_above_hull_meV_per_atom": 24, "magnetic_order": "antiferromagnetic"}, "notes_on_the_results": {"notes": ["No conductivity was calculated, since the Boltzmann equation needs every phonon to be real.", "There are imaginary modes at 1 of the 4 wavevectors that were calculated. The lowest calculated mode is 37i cm⁻¹ at Γ. It has 100% of its kinetic energy on Cl, and moves the atoms mostly perpendicular to c. Cl moves furthest. So the crystal would distort at 0 K, unless zero-point motion prevents it. Heat can make such a structure stable, which harmonic phonons can't show.", "The remaining notes are on the crystal's structure and ground state.", "The crystal lies 24 meV per atom above another structure of this formula, one from OQMD in space group C2/c."]}, "run_times": {"this_property": ["Our DFT code, r²SCAN+rVV10 single point, 28 runs (spin-polarised): from 7 s (16 atoms, 4×4×4 k-mesh) to 85 s (32 atoms, 32 k-points) on 16 vCPUs, summing to 14 min.", "Our DFT code, PBEsol+U single point, 2 runs (16 atoms, spin-polarised): 12 s (3×3×3 k-mesh) and 22 s (80 k-points) on 4 vCPUs (Intel Xeon).", "Our DFT code, PBEsol+U relaxation (16 atoms, 3×3×3 k-mesh, spin-polarised, 5 steps): 21 s on 4 vCPUs (Intel Xeon).", "Our DFT code, PBEsol+U single point with band energies, 2 runs (16 atoms, 80 k-points, spin-polarised): 8 s (bands at 22 k-points) and 9 s (bands at 35 k-points) on 16 vCPUs (AMD EPYC).", "Our DFT code, PBEsol+U DFPT permittivity and Born charges with their ground state (16 atoms, 50 k-points, further k-points of its own for the field's response, spin-polarised): 66 s on 16 vCPUs (Intel Xeon).", "phonopy, phonon spectrum and thermal properties from given force constants (8 atoms): 2 s on 4 vCPUs (AMD EPYC).", "phonopy, phonon density of states from given force constants (8 atoms): 1 s on 4 vCPUs (Intel Xeon).", "Together these used 4.3 vCPU-hours."]}}